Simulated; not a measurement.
{"formula": "Ca2FeWO6", "space_group": "P2_1/c", "property": "vacancy", "of": {"defect": "Fe vacancy", "charge": 0}, "method": {"name": "r²SCAN+U (U = 2.5 eV on Fe and 3 eV on W) supercell, relaxed in a fixed cell", "program": "dft", "known_error": ""}, "notes": ["It is in an antiferromagnetic supercell of 80 atoms that repeats every 10.9 Å.", "With a U, the energy of elemental Fe has a shift that is fitted to measured formation enthalpies.", "In the compound the chemical potential of Fe is at most its element's, and wherever it is lower, the vacancy costs less by as much.", "Only the neutral defect was calculated, though in a crystal with a gap a charged one may cost less.", "The values leave out spin–orbit coupling.", "The remaining notes are on the crystal's structure and ground state.", "In our tests on oxides, the gap in r²SCAN with a U missed measured ones by 0.5 eV on average, and was about as often too wide as too narrow.", "r²SCAN+U can choose the wrong magnetic order, or give one to a crystal that really has none."], "caution": "The crystal's structure or ground state is in some doubt; see the notes after the results.", "values": {"formation_energy_with_its_atom_put_in_its_element_eV": 1.61, "element_as": "Fe's fitted energy", "change_of_net_moment_muB": 4.0}, "structure": {"cell": {"a": 5.445, "b": 5.675, "c": 9.448, "beta": 126.05}, "sites": [["Ca", "4e", 0.2629, 0.0599, 0.7473], ["Fe", "2a", 0, 0, 0], ["W", "2d", 0.5, 0, 0.5], ["O", "4e", 0.1588, 0.0317, 0.2576], ["O", "4e", 0.261, 0.6847, 0.0471], ["O", "4e", 0.3723, 0.2181, 0.0528]], "relaxed_in": "r²SCAN+U (U = 2.5 eV on Fe and 3 eV on W)", "starting_structure": "a calculated one from the Materials Project"}, "ground_state": {"method": "r²SCAN+U", "program": "dft", "energy_above_hull_meV_per_atom": 0, "magnetic_order": "antiferromagnetic"}, "notes_on_the_results": {"notes": ["Relaxing moves the nearest atoms: 6 O by 0.13 Å outwards on average.", "The crystal's gap in r²SCAN+U is 1.77 eV, and the vacancy leaves 6.0 empty states in it, about 1.2 eV above the valence band.", "If Fe's charge in the crystal is +2, as was assumed, its vacancy leaves two holes. A U can hold them on single atoms, so relaxations were started with them on chosen atoms, and with none chosen. In the lowest, they go mainly to 1 Fe at 5.5 Å and 1 Fe at 7.6 Å from the empty site. The moment within those atoms' spheres is 4.0 μB, against 3.4 in the crystal. Of the three starts, one ended in that state. The start on 1 Fe at 5.4 Å and 1 Fe at 5.7 Å ended with them on 1 Fe at 5.7 Å and 1 Fe at 7.6 Å, 0.07 eV higher. The start on 1 Fe at 5.4 Å and 1 Fe at 7.6 Å ended with them on 1 Fe at 5.4 Å and 1 Fe at 7.6 Å, 0.18 eV higher, and with a net moment of 6.0 μB in the cell against the lowest's 4.0. No start put a lone hole on a single anion. Other placements may be lower.", "A learned potential (PET-OMat) gave DFT its first guess, and found no other low minimum by pushing the atoms around this vacancy. Four further starting structures for DFT had a new bond between two of the vacancy's anions, or one anion moved into the empty site. Those gave no clearly lower form. Also relaxed: the same site from a starting structure with bonded anions, 0.09 eV higher (its largest move is Ca's 0.19 Å); the same site from a starting structure with bonded anions, 0.12 eV higher (its largest move is Ca's 0.18 Å).", "The remaining notes are on the crystal's structure and ground state.", "The lowest calculated mixture of competing phases rests on the fitted energy of Fe, with which that metal's compounds are usually off by 0.1 eV for each of its atoms, and seldom by over 0.3. Alloys and other metal-rich compounds of Fe are left out in r²SCAN+U, and one of them might lower the mixture."]}, "run_times": {"this_property": ["The learned potential PET-OMat, relaxations of a supercell with a vacancy (79 atoms, 1 defect position): 75 s on 16 vCPUs (AMD EPYC).", "r²SCAN+U relaxation in a fixed cell, 16 runs (6 k-points, spin-polarised): from 84 s (80 atoms, 7 steps) to 10 min (79 atoms, 18 steps) on 16 vCPUs, summing to 76 min.", "r²SCAN+U single point, 2 runs (40 atoms, spin-polarised): 29 s (12 k-points) and 41 s (32 k-points) on 4 vCPUs.", "r²SCAN+U single point, 3 runs (79 atoms, 16 k-points, spin-polarised): 39 s to 2.2 min each on 16 vCPUs, summing to 4.2 min.", "Together these used 22 vCPU-hours.", "Its runs, timed or not, include those on the perfect crystal, but not any shared ones behind its element's energy."]}}